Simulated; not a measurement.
{"formula": "Y3Ni8Sn", "space_group": "R3m", "property": "Bader charges", "method": {"name": "r²SCAN, with Bader's analysis of the density", "program": "our DFT code", "known_error": "In our tests on over 100 crystals, our DFT code's and VASP's mean charges of an element differed by 0.01 e in the median, and by about 0.3 e at most, in perchlorates, where our DFT code's match a calculation with all the electrons."}, "notes": ["Sites are numbered by element in the order of the structure's list, and are given only where an element's atoms differ by 0.05 e or more.", "A Bader charge is not an oxidation state: in a salt it's usually smaller, and in an alloy it also counts how the atoms share the space.", "Our own script averages the atoms' charges, and gives any maximum of the density on a bond between two like atoms of a non-metal or metalloid to those atoms.", "Electrons between the atoms, as in an electride, count as an atom's unless the density has a maximum there.", "The values leave out spin–orbit coupling."], "caution": "The crystal's structure or ground state is in some doubt; see the notes after the results.", "values": {"mean_charges_e": {"Y": 1.53, "Ni": -0.57, "Sn": -0.02}, "charges_of_unlike_sites_e": {"Ni1": -0.42, "Ni2": -0.68, "Ni3": -0.62, "Ni4": -0.54}, "mean_basin_volumes_Å3": {"Y": 14.1, "Ni": 14.3, "Sn": 19.9}}, "structure": {"cell": {"a": 5.002, "c": 24.446}, "sites": [["Y", "3a", 0, 0, 0], ["Y", "3a", 0, 0, 0.1273], ["Y", "3a", 0, 0, 0.5083], ["Ni", "3a", 0, 0, 0.3148], ["Ni", "3a", 0, 0, 0.8148], ["Ni", "9b", 0.1668, 0.8332, 0.3985], ["Ni", "9b", 0.1673, 0.8327, 0.8991], ["Sn", "3a", 0, 0, 0.6327]], "relaxed_in": "r²SCAN", "starting_structure": "a calculated one from the Alexandria database"}, "ground_state": {"method": "r²SCAN", "program": "our DFT code", "energy_above_hull_meV_per_atom": 77, "magnetic_order": "ferromagnetic", "kind_of_order_is_decided_in_this_method": false}, "notes_on_the_results": {"notes": ["The remaining notes are on the crystal's structure and ground state.", "The magnetic order is undecided, since the lowest states are too close to rank with confidence. DFT often gives a metal weak moments that the real one lacks, so this one's may not be real."]}, "run_times": {"this_property": ["Our DFT code, r²SCAN single point with Bader charges (12 atoms, 500 k-points, spin-polarised): 96 s on 16 vCPUs (AMD EPYC)."]}}